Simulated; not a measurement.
{"formula": "Co2RuGa3", "space_group": "P4/mmm", "property": "magnetic ground state among collinear orders", "method": {"name": "r²SCAN", "program": "dft", "known_error": "On metals of V to Ni other than oxides and halides in our tests, it told rightly whether a magnet has a net moment or is an antiferromagnet in 82 of 96, made strong magnets' net moments 14% too large on average, and gave moments to 13 of 22 that have no magnetic order. Its competing phases and elements may have used any of our builds. Put on one zero, their energies agreed within 0.13 meV per atom in nine of ten, but about one magnetic run in fifty ended in another state."}, "notes": ["The moments are spins alone, and a site's is that within a sphere whose radius is about 0.4 of its atom's shortest bond.", "r²SCAN puts the magnetic metals Cr, Fe and Co too low in energy beside many of their compounds, so one that has been made can seem unstable, most of all where that element is among its competing phases.", "Plain r²SCAN's moments in the antiferromagnetic metals that we tested were about right where the measured ones are large, but 1 to 2 μB too high where those are about 2 μB or less. Plain r²SCAN also gives moments, small or large, to many metals that have no magnetic order."], "caution": "Some of these results are doubtful; see the notes after them.", "values": {"magnetic_order": "antiferromagnetic", "kind_of_order_is_decided_in_this_method": true, "net_moment_μB_per_formula_unit": 0.0, "site_moments_μB": {"Co": [0.86, -0.86]}, "list_of_orders": [{"order": "the ground state's order (spins opposed in all of the Co–Co pairs at 2.74 Å, half at 2.93 Å and 1/5 at 5.86 Å)", "energy_meV_per_magnetic_atom": -23}, {"order": "spins opposed in all of the Co–Co pairs at 2.74 Å, half at 2.93 Å and none at 5.86 Å", "energy_meV_per_magnetic_atom": -23}, {"order": "spins opposed in all of the Co–Co pairs at 2.74 Å, none at 2.93 Å and 1/5 at 5.86 Å", "energy_meV_per_magnetic_atom": -19.3}, {"order": "spins opposed in all of the Co–Co pairs at 2.74 Å, none at 2.93 Å and none at 5.86 Å (0.7 μB on Co)", "energy_meV_per_magnetic_atom": -17.6}, {"order": "parallel spins (0.6 μB on Co)", "energy_meV_per_magnetic_atom": 0}]}, "structure": {"cell": {"a": 2.935, "c": 8.608}, "sites": [["Co", "2g", 0, 0, 0.3404], ["Ru", "1a", 0, 0, 0], ["Ga", "1d", 0.5, 0.5, 0.5], ["Ga", "2h", 0.5, 0.5, 0.1749]], "relaxed_in": "r²SCAN", "starting_structure": "a calculated one from the Alexandria database"}, "ground_state": {"method": "r²SCAN", "program": "dft", "energy_above_hull_meV_per_atom": 51}, "notes_on_the_results": {"notes": ["By their coarse meshes of k-points, the list's energies can be several meV off.", "Spins are opposed in all of the Co–Co pairs at 2.75 Å and in half at 2.94 Å.", "This is the lowest state found from 15 collinear starts. The list's distances and energies, per Co, are from rougher runs with fewer k-points, on the structure relaxed from parallel spins. With the two compared states relaxed and with the full k-points, this state lies 30 meV per Co below parallel spins. The list leaves out further states, from −14.1 up.", "In its magnetic order, a distortion strains the crystal by up to 1.2%, which is averaged out in the structure that is given."]}}